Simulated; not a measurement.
{"formula": "K2CaVCl6", "space_group": "Fm-3m", "property": "magnetic ground state among collinear orders", "method": {"name": "r²SCAN+U+rVV10 (U = 1 eV on V)", "program": "dft", "known_error": "On oxides and halides with a U in our tests, it told rightly whether a magnet has a net moment or is an antiferromagnet in 158 of 184, missed measured ordered moments by 0.3 μB on average, and gave an order to 10 of 11 that really have none. Its competing phases and elements may have used any of our builds. Put on one zero, their energies agreed within 0.13 meV per atom in nine of ten, but about one magnetic run in fifty ended in another state."}, "notes": ["The moments are spins alone, and a site's is that within a sphere whose radius is about 0.4 of its atom's shortest bond.", "In our tests on five chlorides and bromides, the gap in r²SCAN with a U was up to 1.5 eV too narrow."], "caution": "Some of these results are doubtful; see the notes after them.", "structure": {"cell": {"a": 10.229}, "sites": [["K", "8c", 0.25, 0.25, 0.25], ["Ca", "4a", 0, 0, 0], ["V", "4b", 0.5, 0.5, 0.5], ["Cl", "24e", 0.259, 0, 0]], "relaxed_in": "r²SCAN+U+rVV10 (U = 1 eV on V)", "starting_structure": "a calculated one from the Alexandria database"}, "values": {"magnetic_order": "antiferromagnetic", "kind_of_order_is_decided_in_this_method": true, "net_moment_μB_per_formula_unit": 0.0, "site_moments_μB": {"V": [2.47, -2.47]}, "list_of_orders": [{"order": "the ground state's order (spins opposed in 2/3 of the V–V pairs at 7.23 Å)", "energy_meV_per_magnetic_atom": -2.3}, {"order": "spins opposed in half of the V–V pairs at 7.23 Å", "energy_meV_per_magnetic_atom": -1.8}, {"order": "parallel spins", "energy_meV_per_magnetic_atom": 0}, {"order": "no moments", "energy_meV_per_magnetic_atom": 3341}]}, "ground_state": {"method": "r²SCAN+U+rVV10", "program": "dft", "energy_above_hull_meV_per_atom": 47}, "notes_on_the_results": {"notes": ["By their coarse meshes of k-points, the list's energies can be several meV off.", "Spins are opposed in 2/3 of the V–V pairs at 7.23 Å and in none at 10.23 Å. The spins form alternating (100) layers, 5.1 Å apart. With its spins parallel, the net moment is 3.00 μB per formula unit, which counts the spin outside the spheres too.", "This is the lowest state found from four collinear starts. The list's distances and energies, per V, are from rougher runs with fewer k-points, on the structure relaxed from parallel spins. With the full k-points, and relaxed only where that promised a gain, this state lies 2.3 meV per V below parallel spins. Relaxing this order promised next to no gain, so its structure is the one to which the parallel start relaxed. In the list, the state at +3341 is a metal."]}}